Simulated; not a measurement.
{"formula": "Sr4SbAsO", "space_group": "I4mm", "property": "point defect", "of": {"defect": "interstitial H"}, "method": {"name": "HSE06 supercell at one k-point, with the atoms held where r²SCAN+rVV10 left them after a search in PBEsol, and corrected for its size", "program": "VASP 6.6.1, with our DFT code for the band gap and the permittivities, and pydefect 0.10.1 for the correction", "known_error": "Hydrogen's levels were 0.09 eV from measured ones on average in eight semiconductors."}, "notes": ["Charges from +1 to −1 were calculated, in a supercell of 56 atoms whose images lie 9.7 Å apart. There, at one mean-value k-point, away from Γ, VASP relaxed twelve defect structures with PBEsol, and then, with r²SCAN+rVV10, the best at each charge that the defect held. A relaxation stops, often at its first step in the second functional, once it is predicted to gain under 4 meV more in the first or 8 meV in the second, and that gain is counted. One that runs out of steps may have up to 50 meV left. The size correction (after Kumagai and Oba) uses a static permittivity of 14 to 21 by axis.", "Only its likeliest places were calculated, so a lower one may have been missed. Only the nearest neighbours are listed, so longer bonds may be left out.", "The remaining notes are on the crystal's structure and ground state.", "The gap in r²SCAN+rVV10 is typically 20 to 30% too narrow, by our tests.", "With spin–orbit coupling a gap in r²SCAN+rVV10 is usually too narrow, so it needn't be nearer the real one than the gap without."], "values": {"host_band_gap_eV": 1.74, "stable_charges": [1, -1], "transition_levels": [{"charges": "+1/-1", "above_valence_band_eV": 0.9, "below_conduction_band_eV": 0.84}]}, "structure": {"cell": {"a": 4.871, "c": 17.063}, "sites": [["Sr", "2a", 0, 0, 0], ["Sr", "2a", 0, 0, 0.3498], ["Sr", "4b", 0, 0.5, 0.1608], ["Sb", "2a", 0, 0, 0.8039], ["As", "2a", 0, 0, 0.5317], ["O", "2a", 0, 0, 0.1465]], "relaxed_in": "r²SCAN+rVV10", "starting_structure": "a calculated one, made by putting other elements into a structure from the Materials Project or the Crystallography Open Database and relaxing it with the learned potential PET-OMat"}, "ground_state": {"method": "r²SCAN+rVV10", "program": "our DFT code", "energy_above_hull_meV_per_atom": 0, "magnetic_order": "none"}, "notes_on_the_results": {"notes": ["VASP then ran HSE06 on four of the defect's structures and on the perfect cell, with the atoms held. Those are the states that were stable in r²SCAN or might become so, and the hybrid hasn't tested any other charge. The valence-band top is the perfect cell's highest level, moved by r²SCAN's step from its k-point to the true top, and the gap of 1.7 eV is HSE06's by our DFT code. These values leave out spin–orbit coupling, which narrows the ground state's gap by 0.13 eV.", "As the Fermi level rises through the gap, the defect's charge goes from +1 to −1. (+1/−1) lies 0.90 eV above the valence-band top and 0.84 eV below the conduction-band bottom. It takes more than one electron at once (negative U), and there the charge 0 lies 0.70 eV higher.", "Counting from the valence-band top, the study from r²SCAN+rVV10's energies, in the same gap, has (+1/−1) at 0.80 eV.", "At a charge of +1, it has 1 As at 1.56 Å. At a charge of −1, it has 4 Sr at 2.48 Å."]}, "run_times": {"this_property": ["Our DFT code, r²SCAN single point, 2 runs (7 atoms): 9 s (75 k-points) and 14 s (243 k-points) on 4 vCPUs (AMD EPYC).", "Our DFT code, r²SCAN single point with band energies, 6 runs (7 atoms, 75 k-points): from 7 s (bands at 6 k-points) to 19 s (bands at 50 k-points) on 4 vCPUs (AMD EPYC), summing to 62 s.", "Our DFT code, HSE06 single point (7 atoms, 72 k-points): 33 s on 16 vCPUs (AMD EPYC).", "Our DFT code, r²SCAN single point with band energies (7 atoms, 147 k-points, bands at 4 k-points): 13 s on 4 vCPUs (Intel Xeon).", "Our DFT code, r²SCAN DFPT Γ-point phonons, permittivity and Born charges with their ground state (7 atoms, 72 k-points, 576-point k-mesh for the density and further k-points of its own for the field's response): 1.9 min on 16 vCPUs (Intel Xeon).", "pydefect, finite-size charge corrections, 21 runs: 2 to 6 s each on 4 vCPUs, summing to 55 s.", "Its runs, timed or not, include those on the perfect crystal, and the semilocal search for the defect's structures."]}}